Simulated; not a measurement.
{"formula": "Sc5Al4", "space_group": "P6_3/mcm", "property": "Bader charges", "method": {"name": "r²SCAN, with Bader's analysis of the density", "program": "our DFT code", "known_error": "In our tests on over 100 crystals, our DFT code's and VASP's mean charges of an element differed by 0.01 e in the median, and by about 0.3 e at most, in perchlorates, where our DFT code's match a calculation with all the electrons."}, "notes": ["Sites are numbered by element in the order of the structure's list, and are given only where an element's atoms differ by 0.05 e or more.", "A Bader charge is not an oxidation state: in a salt it's usually smaller, and in an alloy it also counts how the atoms share the space.", "Our own script averages the atoms' charges, and gives any maximum of the density on a bond between two like atoms of a non-metal or metalloid to those atoms.", "Electrons between the atoms, as in an electride, count as an atom's unless the density has a maximum there."], "caution": "The crystal's structure or ground state is in some doubt; see the notes after the results.", "values": {"mean_charges_e": {"Sc": 1.29, "Al": -1.61}, "charges_of_unlike_sites_e": {"Al1": -0.89, "Al2": -1.85}, "mean_basin_volumes_Å3": {"Sc": 13.2, "Al": 29.4}}, "structure": {"cell": {"a": 8.426, "c": 5.979}, "sites": [["Sc", "4d", "1/3", "2/3", 0], ["Sc", "6g", 0.2921, 0, 0.25], ["Al", "2b", 0, 0, 0], ["Al", "6g", 0.6336, 0, 0.25]], "relaxed_in": "r²SCAN", "starting_structure": "a calculated one from the Alexandria database"}, "ground_state": {"method": "r²SCAN", "program": "our DFT code", "energy_above_hull_meV_per_atom": 50, "magnetic_order": "ferromagnetic", "kind_of_order_is_decided_in_this_method": false}, "notes_on_the_results": {"notes": ["The remaining notes are on the crystal's structure and ground state.", "The magnetic order is undecided, since the lowest states are too close to rank with confidence. DFT often gives a metal weak moments that the real one lacks, so this one's may not be real."]}, "run_times": {"this_property": ["Our DFT code, r²SCAN single point with Bader charges (18 atoms, 324 k-points, spin-polarised): 38 s on 16 vCPUs (AMD EPYC)."]}}